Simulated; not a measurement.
{"formula": "Ni3Te2", "space_group": "C2/m", "property": "electric field gradients and quadrupole couplings", "method": {"name": "r²SCAN+rVV10", "program": "our DFT code", "known_error": "In our tests on 74 crystals, 83 quadrupole couplings of various elements lay typically 10% from the measured ones, and within 25% four times in five, though small ones can be far off."}, "notes": ["The gradients are for atoms at rest. Vzz is the tensor's principal value of largest size. A coupling is the size of eQVzz/h, for the isotope's tabulated quadrupole moment Q (Stone, IAEA, INDC(NDS)-0833, 2021). A site's number counts its element's sites in the structure's order.", "Spin–orbit coupling is left out, which can move the gradients at and beside Te. In our tests it moved some heavy elements' by next to nothing, and Bi's in Bi₂Se₃ by over half."], "caution": "Some of these results are doubtful; see the notes after them.", "structure": {"cell": {"a": 6.793, "b": 3.979, "c": 7.008, "beta": 108.18}, "sites": [["Ni", "2a", 0, 0, 0], ["Ni", "4i", 0.3762, 0, 0.1234], ["Te", "4i", 0.2395, 0, 0.726]], "relaxed_in": "r²SCAN+rVV10", "starting_structure": "a calculated one from the Alexandria database"}, "values": {"sites": {"Ni1": {"Vzz_1e21_V_per_m2": 1.03, "asymmetry": 0.51, "Vzz_axis": "at 66° to its shortest bond (to Ni)", "isotope": "61Ni", "quadrupole_coupling_size_MHz": 4.04, "highest_NQR_line_MHz": 2.11}, "Ni2": {"Vzz_1e21_V_per_m2": 0.43, "asymmetry": 0.45, "Vzz_axis": "at 80° to its shortest bond (to Ni)", "isotope": "61Ni", "quadrupole_coupling_size_MHz": 1.7, "highest_NQR_line_MHz": 0.877}, "Te": {"Vzz_1e21_V_per_m2": -4.6, "asymmetry": 0.17}}}, "ground_state": {"method": "r²SCAN+rVV10", "program": "our DFT code", "energy_above_hull_meV_per_atom": 26, "magnetic_order": "none"}, "notes_on_the_results": {"notes": ["At Ni1, a coarser mesh of k-points changes the gradient by 5%.", "At Ni2, a coarser mesh of k-points changes the gradient by 7%.", "By Löwdin's projections, Ni1's d orbitals hold 8.94 electrons, and dxy + dx²−y² − (dxz + dyz)/2 − dz² is −0.09, with z along the axis of Vzz; Ni2's d orbitals hold 8.94 electrons, and dxy + dx²−y² − (dxz + dyz)/2 − dz² is −0.05, with z along the axis of Vzz. These counts move charge from anions to cations, so they compare only between sites with like neighbours, and to about 0.03 electron. A positive imbalance makes Vzz more positive, but uneven p orbitals, which aren't counted, often outweigh it.", "The gradient at Ni1 and Ni2 is less sure than the known error says. In our repeats of gradients over 0.3 × 10²¹ V/m² that passed our other checks, our DFT code's and VASP's sizes differed by over a quarter at 17 of 48 sites of Ni and 12 of 44 of Ir, against 4% of all others.", "At Te, a coarser mesh of k-points may change the gradient by up to a quarter, or by 0.04 × 10²¹ V/m² where it is small.", "The remaining notes are on the crystal's structure and ground state.", "The crystal's relaxation began in space group P-3m1 with 5 atoms in the primitive cell, and didn't keep that symmetry.", "The crystal lies 26 meV per atom above another structure of this formula, one built by analogy with a form of Ni₃Se₂, in space group R32.", "Another structure of this formula, a measured one (COD 1533591) in space group P2_1/m, lies 17 meV per atom below the crystal."]}, "run_times": {"this_property": ["Our DFT code, r²SCAN+rVV10 single point with electric field gradients, 2 runs (10 atoms): 19 s (1,024 k-points) and 80 s (2,304 k-points) on 16 vCPUs.", "Our DFT code, r²SCAN+rVV10 single point (10 atoms, 768 k-points): 17 s on 16 vCPUs (AMD EPYC).", "Together these used 31 vCPU-minutes."]}}